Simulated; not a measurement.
{"formula": "CrRuIr2", "space_group": "Pmm2", "property": "magnetic moments under pressure", "method": {"name": "r²SCAN, from cells of slightly less and more volume with the shape and atoms relaxed, at 0 K", "program": "dft", "known_error": "In our tests of r²SCAN on three strongly magnetic metals, the net moment's fall with pressure was within 12% of the measured one in two of them, but three times too small in YFe₂, and in 29 crystals whose d ln m/d ln V was 1 or more, another meta-GGA found no magnetic order in half, and typically differed by a factor of two in the rest."}, "notes": ["The values leave out spin–orbit coupling.", "The remaining notes are on the crystal's structure and ground state.", "r²SCAN puts the magnetic metals Cr, Fe and Co too low in energy beside many of their compounds, so one that has been made can seem unstable, most of all where that element is among its competing phases.", "r²SCAN can give a metal moments that are too large, or that the real one lacks, and can choose the wrong order."], "values": {"log_moment_slope_with_log_volume": 2.97, "hydrostatic_bulk_modulus_GPa": 290}, "structure": {"cell": {"a": 2.705, "b": 4.314, "c": 4.664}, "sites": [["Cr", "1a", 0, 0, 0], ["Ru", "1b", 0, 0.5, 0.3311], ["Ir", "1c", 0.5, 0, 0.4928], ["Ir", "1d", 0.5, 0.5, 0.8339]], "relaxed_in": "r²SCAN", "starting_structure": "a calculated one from the Alexandria database"}, "ground_state": {"method": "r²SCAN", "program": "dft", "energy_above_hull_meV_per_atom": 2, "magnetic_order": "antiferromagnetic"}, "notes_on_the_results": {"notes": ["With 2% less and more volume (steps of 0.02 in ln V), and the shape and atoms relaxed, in the same magnetic order, the pressure changes by +6.10 and −5.49 GPa, which is a bulk modulus of 290 GPa. Each 1% of volume changes a by 0.33%, b by 0.36% and c by 0.31%.", "The integral of the spin density's size, which is 0.82 μB per atom, changes by −5.98% when squeezed and by +5.90% when stretched, so d ln m/d ln V is 2.97."]}, "run_times": {"this_property": ["r²SCAN relaxation in a fixed cell, 6 runs (8 atoms, 864 k-points, spin-polarised): from 28 s (3 steps) to 2.0 min (4 steps) on 16 vCPUs, summing to 5.7 min."]}}